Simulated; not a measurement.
{"formula": "YCuMnTe3", "space_group": "Cmcm", "property": "altermagnetism and spin splitting", "method": {"name": "r²SCAN+rVV10", "program": "dft", "known_error": "Its classing of a given order agreed with a second analysis for all 137 antiferromagnets in our tests, so it is as sure as the calculated order and structure."}, "notes": ["The values leave out spin–orbit coupling.", "The remaining notes are on the crystal's structure and ground state.", "The ground state's two gaps alone don't show whether spin–orbit coupling has inverted the bands.", "Without a U, the gap in r²SCAN+rVV10 of a compound with moments on an open d shell can be several times too narrow.", "With spin–orbit coupling a gap in r²SCAN+rVV10 is usually too narrow, unless the bands are inverted, so it needn't be nearer the real one than the gap without.", "r²SCAN+rVV10 can choose the wrong magnetic order, or give one to a crystal that really has none."], "structure": {"cell": {"a": 4.131, "b": 14.502, "c": 11.302}, "sites": [["Y", "4a", 0, 0, 0], ["Cu", "4c", 0, 0.479, 0.25], ["Mn", "4c", 0, 0.8669, 0.25], ["Te", "4c", 0, 0.0857, 0.25], ["Te", "8f", 0, 0.3527, 0.0742]], "relaxed_in": "r²SCAN+rVV10", "starting_structure": "a calculated one from the Open Quantum Materials Database"}, "values": {"is_altermagnet": false, "largest_spin_moment_within_a_sphere_μB": 4.27}, "ground_state": {"method": "r²SCAN+rVV10", "program": "dft", "energy_above_hull_meV_per_atom": 83, "magnetic_order": "antiferromagnetic"}, "notes_on_the_results": {"notes": ["In the calculated order, spins are parallel out to 4.13 Å, and opposed in all of the Mn–Mn pairs at 6.84 Å and in all at 6.91 Å. The real crystal's pattern can be another.", "It isn't an altermagnet, since an inversion takes one spin's atoms to the other's, which makes the two spins' bands the same at every k-point. None of the orders that were searched is one."]}}